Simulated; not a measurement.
{"formula": "Sc4NiRu2Sn", "space_group": "R-3m", "property": "Mössbauer parameters", "of": {"nucleus": "119Sn"}, "method": {"name": "r²SCAN", "program": "dft", "known_error": "In our tests its isomer shifts missed 27 measured ones by 0.12 mm/s on average, and its splittings were typically a quarter off, and too large for tin(II)."}, "notes": ["The parameters are for atoms at rest. Velocities are for the γ ray of 23.87 keV. The splitting has the sign of eQVzz, for the excited level's tabulated quadrupole moment Q of −132 mb (Stone, IAEA, INDC(NDS)-0833, 2021).", "The hyperfine field rests on the calculated magnetic order, leaves out its orbital and dipolar parts, and isn't given as a value. At Sb in Pd₂MnSb it was 15% too large (Phys. Rev. C 13, OSTI 7362589).", "The isomer shift is against CaSnO₃ or SnO₂, from the density at the nucleus by a straight line that is fitted to the measured shifts of 27 sites. How well it ranks similar crystals hasn't been tested.", "Spin–orbit coupling is left out, which can move the gradients at and beside Sn. In our tests it moved some heavy elements' by next to nothing, and Bi's in Bi₂Se₃ by over half.", "The gradients are those of the magnetic state, whose order, uneven filling of the orbitals or slight distortion can give a site a gradient or an asymmetry that the structure's symmetry forbids."], "caution": "The crystal's structure or ground state is in some doubt; see the notes after the results.", "values": {"sites": {"Sn": {"isomer_shift_mm_per_s": 1.71, "quadrupole_splitting_mm_per_s": 0.01, "Vzz_1e21_V_per_m2": -0.095, "asymmetry": 0, "Vzz_axis": "along c (towards a neighbouring Sc)", "contact_hyperfine_field_T": null}}}, "structure": {"cell": {"a": 4.621, "c": 22.778}, "sites": [["Sc", "6c", 0, 0, 0.1167], ["Sc", "6c", 0, 0, 0.3692], ["Ni", "3a", 0, 0, 0], ["Ru", "6c", 0, 0, 0.2494], ["Sn", "3b", 0, 0, 0.5]], "relaxed_in": "r²SCAN", "starting_structure": "a calculated one from the Alexandria database"}, "ground_state": {"method": "r²SCAN", "program": "dft", "energy_above_hull_meV_per_atom": 67, "magnetic_order": "ferromagnetic", "kind_of_order_is_decided_in_this_method": false}, "notes_on_the_results": {"notes": ["At Sn the calculation gives a contact hyperfine field of +35.3 T, counted as positive along the crystal's net spin moment.", "By Löwdin's projections, Sn's valence shell holds 1.37 s and 3.34 p electrons, of which the p orbital along the axis of Vzz holds 1.11 electrons, and the two across it 1.11 each on average. These counts move charge from anions to cations, so they compare only between sites with like neighbours, and to about 0.03 electron. In our tests an imbalance of under 0.2 electron followed the gradient poorly. In a few test crystals an s electron was worth about +3.6 mm/s of shift, and a p electron −0.4.", "The remaining notes are on the crystal's structure and ground state.", "The magnetic order is undecided, since the lowest states are too close to rank with confidence. DFT often gives a metal weak moments that the real one lacks, so this one's may not be real."]}, "run_times": {"this_property": ["r²SCAN single point with electric field gradients, 2 runs (8 atoms, spin-polarised): 38 s (1,372 k-points) and 55 s (2,916 k-points) on 16 vCPUs (AMD EPYC).", "r²SCAN single point (8 atoms, 784 k-points, spin-polarised): 26 s on 16 vCPUs (AMD EPYC).", "Together these used 32 vCPU-minutes."]}}